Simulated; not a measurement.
{"formula": "SrGaGe", "space_group": "P6_3/mmc", "property": "phonon spectrum", "method": {"name": "harmonic phonons by finite displacements in r²SCAN", "program": "The DFT code for the forces and phonopy 4.13 for the interpolation, with our own scripts for the force constants and sums", "known_error": "In our tests on crystals that r²SCAN makes metals without moments, the entropy at 298 K was typically 2% from the measured one and at worst 13% too low (13 crystals), the highest optical frequency at Γ, without any longitudinal shift, typically 4% and at worst 14% (14), and the zone's boundary wasn't tested."}, "notes": ["The force constants are from frozen waves at 8 distinct wavevectors, on a superlattice that is at least 14 Å across. The softest waves were calculated again with more k-points.", "The electrons are smeared by 0.15 eV, which weakens any anomaly that comes from the Fermi surface.", "The sums over the modes are given whether or not the crystal survives to each temperature, and leave out anharmonicity, thermal expansion and the electrons' part.", "The k-points can move a metal's low modes far: in our tests a denser mesh raised one by half in one metal, and made a large imaginary one real in another.", "An instability that the Fermi surface causes between the calculated wavevectors could be missed, as could a weak one to a uniform strain.", "The Debye temperature is that of a Debye spectrum with the same mean frequency, and can lie far from the usual one, which rests on the sound waves.", "The dispersion's lines are in the reciprocal axes of the conventional cell, and run from Γ up to the wave that doubles the primitive cell. A point with * is interpolated, which is least sure for the lowest branches, and can make a real mode imaginary."], "caution": "The crystal's structure or ground state is in some doubt; see the notes after the results.", "structure": {"cell": {"a": 4.256, "c": 19.039}, "sites": [["Sr", "2a", 0, 0, 0], ["Sr", "2b", 0, 0, 0.25], ["Ga", "4f", "1/3", "2/3", 0.1437], ["Ge", "4f", "1/3", "2/3", 0.6122]], "relaxed_in": "r²SCAN", "starting_structure": "a calculated one from the Materials Project"}, "values": {"has_imaginary_modes": false, "highest_frequency_cm-1": 239, "optical_frequencies_at_gamma_cm-1": [45, 45, 52, 52, 55, 64, 80, 80, 88, 97, 97, 108, 110, 110, 110, 124, 124, 126, 128, 128, 128, 138, 138, 145, 146, 238, 238, 238, 238, 239, 239, 239, 239], "frequencies_at_zone_boundary_cm-1": {"A": [25, 25, 25, 25, 31, 31, 69, 69, 69, 69, 80, 80, 104, 104, 104, 104, 110, 110, 124, 124, 126, 126, 126, 126, 141, 141, 146, 146, 238, 238, 238, 238, 239, 239, 239, 239], "L": [63, 63, 66, 66, 73, 73, 79, 79, 91, 91, 97, 97, 107, 107, 108, 108, 114, 114, 129, 129, 133, 133, 137, 137, 189, 189, 191, 191, 197, 197, 206, 206, 218, 218, 223, 223], "M": [66, 67, 67, 68, 71, 77, 79, 79, 85, 96, 98, 99, 101, 107, 107, 112, 112, 116, 128, 131, 132, 135, 136, 138, 188, 190, 191, 192, 196, 199, 205, 207, 218, 220, 222, 224]}, "dispersion_cm-1": {"(ζ, 0, 0)": {"ζ = 0": [0, 0, 0, 45, 45, 52, 52, 55, 64, 80, 80, 88, 97, 97, 108, 110, 110, 111, 124, 124, 126, 128, 128, 128, 137, 138, 145, 147, 238, 238, 238, 238, 239, 239, 239, 239], "ζ = 1/4*": [51, 55, 55, 61, 64, 67, 73, 79, 88, 92, 93, 95, 98, 98, 99, 111, 113, 113, 115, 115, 126, 128, 131, 132, 142, 147, 147, 148, 224, 225, 225, 226, 227, 227, 228, 229], "ζ = 1/2": [66, 67, 67, 68, 71, 77, 79, 79, 85, 96, 98, 99, 101, 107, 107, 112, 112, 116, 128, 131, 132, 135, 136, 138, 188, 190, 191, 192, 196, 199, 205, 207, 218, 220, 222, 224]}, "(ζ, ζ, 0)": {"ζ = 0": [0, 0, 0, 45, 45, 52, 52, 55, 64, 80, 80, 88, 97, 97, 108, 110, 110, 111, 124, 124, 126, 128, 128, 128, 137, 138, 145, 147, 238, 238, 238, 238, 239, 239, 239, 239], "ζ = 1/3": [59, 59, 73, 73, 81, 81, 89, 90, 90, 93, 100, 109, 114, 114, 121, 121, 123, 123, 123, 131, 133, 133, 144, 147, 174, 174, 177, 177, 184, 184, 195, 195, 217, 219, 222, 224], "ζ = 1/2": [66, 67, 67, 68, 71, 77, 79, 79, 85, 96, 98, 99, 101, 107, 107, 112, 112, 116, 128, 131, 132, 135, 136, 138, 188, 190, 191, 192, 196, 199, 205, 207, 218, 220, 222, 224]}, "(0, 0, ζ)": {"ζ = 0": [0, 0, 0, 45, 45, 52, 52, 55, 64, 80, 80, 88, 97, 97, 108, 110, 110, 111, 124, 124, 126, 128, 128, 128, 137, 138, 145, 147, 238, 238, 238, 238, 239, 239, 239, 239], "ζ = 1/4*": [12, 12, 16, 36, 36, 46, 59, 59, 72, 76, 76, 86, 100, 100, 108, 108, 109, 110, 125, 125, 125, 127, 127, 127, 139, 140, 145, 146, 238, 238, 238, 238, 239, 239, 239, 239], "ζ = 1/2": [25, 25, 25, 25, 31, 31, 69, 69, 69, 69, 80, 80, 104, 104, 104, 104, 110, 110, 124, 124, 126, 126, 126, 126, 141, 141, 146, 146, 238, 238, 238, 238, 239, 239, 239, 239]}}, "density_of_states": {"bin_width_cm-1": 20, "percent_of_modes": [0, 1, 5, 13, 14, 16, 18, 5, 5, 3, 7, 13]}, "mean_frequency_cm-1": 132, "mean_frequency_by_element_cm-1": {"Sr": 111, "Ga": 139, "Ge": 145}, "debye_temperature_of_the_mean_frequency_K": 252, "widest_gap_cm-1": 0, "zero_point_energy_meV_per_atom": 24.5, "vibrational_free_energy_meV_per_atom": {"50 K": 24, "100 K": 18, "200 K": -6, "298 K": -41, "600 K": -193, "1000 K": -454}, "vibrational_entropy_J_per_K_mol_atoms": {"50 K": 5.2, "100 K": 15.2, "200 K": 29.7, "298 K": 39.1, "600 K": 56.2, "1000 K": 68.9}, "isochoric_heat_capacity_J_per_K_mol_atoms": {"50 K": 10.1, "100 K": 18.4, "200 K": 22.9, "298 K": 24.0, "600 K": 24.7, "1000 K": 24.9}, "isochoric_specific_heat_at_298_K_J_per_g_K": 0.313, "mean_on_site_force_constant_N_per_m": {"Sr": 68, "Ga": 97, "Ge": 104}, "rms_displacement_along_one_axis_at_298_K_Å": {"Sr": 0.099, "Ga": 0.11, "Ge": 0.096}, "rms_displacement_along_one_axis_at_0_K_Å": {"Sr": 0.044, "Ga": 0.048, "Ge": 0.044}, "rms_displacement_by_axis_at_298_K_Å": {"Sr": {"c": 0.098, "perpendicular to c": 0.099}, "Ga": {"c": 0.146, "perpendicular to c": 0.087}, "Ge": {"c": 0.118, "perpendicular to c": 0.084}}}, "measured": ["Measured on SrGaGe (alloy, P6/mmm): Debye temperature 250 K (calorimetric, T^3 term of normal-state low-temperature heat capacity)."], "ground_state": {"method": "r²SCAN", "program": "dft", "energy_above_hull_meV_per_atom": 0, "magnetic_order": "none"}, "notes_on_the_results": {"notes": ["The zone's boundary is listed only where a wave doubles the cell. The softest mode there has 37% of its kinetic energy on Sr, 32% on Ge and 31% on Ga, and moves the atoms mostly perpendicular to c.", "The spectrum has no gap wider than 6 cm⁻¹.", "The remaining notes are on the crystal's structure and ground state.", "Learned potentials relaxed some other structures of this formula and put them higher, and DFT didn't calculate them, so one may still be lower."]}, "run_times": {"this_property": ["r²SCAN single point (12 atoms, 576 k-points): 77 s on 4 vCPUs (Intel Xeon).", "r²SCAN single point, 44 runs: from 19 s (12 atoms, 1,200 k-points) to 9.4 min (72 atoms, 96 k-points) on 16 vCPUs, summing to 2.9 h.", "phonopy, phonon spectrum and thermal properties from given force constants (12 atoms): 2 s on 4 vCPUs (Intel Xeon).", "phonopy, phonon density of states from given force constants (12 atoms): 1 s on 4 vCPUs (Intel Xeon).", "phonopy, phonon dispersion from given force constants (12 atoms): 1 s on 4 vCPUs (Intel Xeon).", "Together these used 46 vCPU-hours."]}}